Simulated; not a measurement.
{"formula": "Ba2CeSnS6", "space_group": "P2_1/c", "property": "orbital make-up of the electronic states", "method": {"name": "r²SCAN+rVV10, with Löwdin's projections of the states", "program": "our DFT code", "known_error": "In our tests on 61 crystals, our DFT code and VASP agreed within 0.05 eV on a centre and 1 point on a share nine times in ten, but another choice of orbitals often changes a share by 10 to 60% of itself, and typically moves a centre by 0.1 eV, or by 0.3 for an early metal's d and 0.7 for a metal's p."}, "notes": ["Our DFT code projects the states on free atoms' orbitals, made orthogonal by Löwdin's method, and our own script averages over energy, so counts and shares are approximate.", "A shell's centre is the mean energy of the middle 80% of its filled states, over all its element's atoms, and its marks are the means around their 10% and 90% points. Its count includes its share of the bonds, so a formally empty shell has one too.", "Energies are from the valence-band top, and states are counted down to −12 eV, or −17 for Ba 5p, Ce 5d, Sn 5s, Sn 5p and S 3p. A shell may have gaps between its marks, so its centre is a mean and needn't be a level. Weight in a distant band can pull a mark far out, and the centre too.", "The shares of the highest filled and the lowest empty state are means over any states that are degenerate with them. Those within 0.3 eV can differ, since a flatter band nearby can outweigh that state.", "The rest of the states lies in shells that aren't named, such as most elements' outer s, or in no orbital, as between the atoms. Most metals' empty p shells aren't projected on, so their neighbours' counts and shares take in part of that weight.", "The empty d shell of Ba is projected on for the shares, and not for the counts.", "The d shells of Ba and Ce are wide enough to take in part of the neighbours' states, so their weight in the filled states can be too high.", "These states are calculated without spin–orbit coupling, which would split Ba 5p, Ce 4f and Sn 5p.", "The remaining notes are on the crystal's structure and ground state.", "r²SCAN leaves the 4f electron of trivalent Ce at the Fermi level, which can make an insulator a metal. A partly filled 4f shell has several states in r²SCAN, and a calculation can end in one that is up to 0.1 eV per atom above the lowest.", "The gap in r²SCAN+rVV10 is typically 20 to 30% too narrow, by our tests."], "caution": "The crystal's structure or ground state is in some doubt; see the notes after the results.", "values": {"filled_shells": {"Ba 5p": {"electrons_per_atom": 6.0, "centre_eV": -11.69, "lower_mark_eV": -12.3, "upper_mark_eV": -10.8}, "Ce 5d": {"electrons_per_atom": 2.3, "centre_eV": null, "lower_mark_eV": null, "upper_mark_eV": -1.0}, "Ce 4f": {"electrons_per_atom": 1.0, "centre_eV": -0.71, "lower_mark_eV": -1.9, "upper_mark_eV": -0.3}, "Sn 5s": {"electrons_per_atom": 1.1, "centre_eV": -7.91, "lower_mark_eV": -12.9, "upper_mark_eV": -6.0}, "Sn 5p": {"electrons_per_atom": 2.0, "centre_eV": null, "lower_mark_eV": null, "upper_mark_eV": -2.8}, "S 3p": {"electrons_per_atom": 4.8, "centre_eV": -1.43, "lower_mark_eV": -3.6, "upper_mark_eV": -0.3}}, "shares_within_0.3_eV_of_the_valence_band_top_percent": {"S 3p": 88, "Ba 5d": 4, "Ce 4f": 4, "Ce 5d": 1, "the rest": 3}, "shares_within_0.3_eV_of_the_conduction_band_bottom_percent": {"Ce 4f": 92, "S 3p": 4, "Sn 5s": 2, "Ba 5d": 1, "Ce 5d": 1, "the rest": 1}, "shares_of_the_highest_filled_state_percent": {"S 3p": 89, "Ba 5d": 4, "Ce 4f": 3, "Ce 5d": 1, "Sn 5s": 1, "the rest": 3}, "shares_of_the_lowest_empty_state_percent": {"Ce 4f": 85, "Sn 5s": 6, "S 3p": 5, "Ba 5d": 2, "the rest": 2}}, "structure": {"cell": {"a": 7.117, "b": 7.283, "c": 12.396, "beta": 124.71}, "sites": [["Ba", "4e", 0.2666, 0.0585, 0.7516], ["Ce", "2a", 0, 0, 0], ["Sn", "2d", 0.5, 0, 0.5], ["S", "4e", 0.1816, 0.0078, 0.2568], ["S", "4e", 0.2508, 0.6979, 0.0397], ["S", "4e", 0.3416, 0.2112, 0.0386]], "relaxed_in": "r²SCAN+rVV10", "starting_structure": "a calculated one from the Alexandria database"}, "ground_state": {"method": "r²SCAN+rVV10", "program": "our DFT code", "energy_above_hull_meV_per_atom": 45, "magnetic_order": "none"}, "notes_on_the_results": {"notes": ["Part of Ce 5d lies far down, among the s bands, which pull its lower mark down to −11.6 eV, and can pull its centre too, which comes out at −3.42 eV, so neither is given as a value.", "Part of Sn 5p lies far down, among the s bands, which pull its lower mark down to −12.1 eV, and can pull its centre too, which comes out at −5.90 eV, so neither is given as a value.", "The highest energy at which Ba 5p holds most of the states is −11.36 eV, with no empty range between that and the next filled states.", "The remaining notes are on the crystal's structure and ground state.", "Its Ce comes out tetravalent, with no moment, which is doubtful in a compound without N, O, F or Cl: in our tests Ce was trivalent in all 30 such compounds that had a gap and a measured structure, though most of their formulas ask for that. So the real crystal, if it exists, may have moments on Ce, and then a narrower gap or none, whatever the method's usual error."]}, "run_times": {"this_property": ["Our DFT code, r²SCAN+rVV10 single point with density of states, 2 runs (20 atoms, 48 k-points, 384-point k-mesh for the density of states): 2.8 to 3.1 min each on 16 vCPUs (Intel Xeon).", "Of these, the runs added for the analysis of the shells (methods run: r²SCAN+rVV10) used 49 vCPU-minutes.", "Of these, the runs added for the analysis of the band edges (methods run: r²SCAN+rVV10) used 45 vCPU-minutes.", "A calculation may also rest on runs that weren't added for it."]}}